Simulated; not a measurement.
{"formula": "Ca3Pd7Si4", "space_group": "C2/m", "property": "relaxed structure and formation energy", "method": {"name": "r²SCAN", "program": "dft", "known_error": "On alloys and other crystals with few anions or none in our tests, it missed measured formation enthalpies by 0.05 eV per atom and volumes by 1.5% on average. Its competing phases and elements may have used any of our builds. Put on one zero, their energies agreed within 0.13 meV per atom in nine of ten, but about one magnetic run in fifty ended in another state."}, "notes": ["A learned potential took the relaxation's first steps, and DFT finished it. No distortion of lower symmetry was looked for, except any that an order of spins or orbitals brings, so the crystal may be unstable against one.", "The hull is built from a list of measured and predicted phases of these elements, in the same method. Most of those were relaxed by a learned potential and then loosely by DFT, which in a few left the potential's cell as it was.", "In our tests the cohesive energies of 22 transition metals missed by 0.4 eV per atom on average, and a compound carries its elements' errors in proportion.", "The states at the Fermi level are averaged over about 0.1 eV.", "A label such as Ca1 counts that element's sites, in the structure's order.", "The formation energy is relative to fcc Ca, fcc Pd (ferromagnetic in r²SCAN, unlike the real metal; the moments lower that metal by about 10 meV per Pd atom) and diamond Si.", "Our list of phases has no other structure of this formula, so none was compared."], "structure": {"cell": {"a": 15.56, "b": 4.028, "c": 9.395, "beta": 125.49}, "sites": [["Ca", "2a", 0, 0, 0], ["Ca", "4i", 0.3309, 0, 0.3362], ["Pd", "2c", 0, 0, 0.5], ["Pd", "4i", 0.1702, 0, 0.4193], ["Pd", "4i", 0.3038, 0, 0.958], ["Pd", "4i", 0.4944, 0, 0.7307], ["Si", "4i", 0.1124, 0, 0.8322], ["Si", "4i", 0.3343, 0, 0.7245]], "relaxed_in": "r²SCAN", "before_relaxation": {"source": "a calculated one from the Alexandria database", "space_group": "C2/m", "cell": {"a": 15.656, "b": 4.046, "c": 9.475, "beta": 125.51}, "sites": [["Ca", "2a", 0, 0, 0], ["Ca", "4i", 0.3304, 0, 0.3355], ["Pd", "2c", 0, 0, 0.5], ["Pd", "4i", 0.1696, 0, 0.4192], ["Pd", "4i", 0.3036, 0, 0.957], ["Pd", "4i", 0.4947, 0, 0.7306], ["Si", "4i", 0.1115, 0, 0.8311], ["Si", "4i", 0.3343, 0, 0.7252]]}}, "values": {"formation_energy_eV_per_atom": -0.79, "energy_above_hull_meV_per_atom": 42, "cohesive_energy_eV_per_atom": 4.62, "band_gap_eV": 0.0, "states_at_fermi_level_per_eV_per_atom": 0.43, "unenhanced_sommerfeld_coefficient_mJ_per_K2_per_mol_of_atoms": 1.02, "density_g_per_cm3": 6.77, "volume_Å3_per_atom": 17.12, "magnetic_order": "none", "dimensions_of_bonding": 3, "is_polar": false, "nearest_neighbours_Å": {"Pd–Si": 2.4, "Ca–Pd": 2.94, "Ca–Si": 2.96}, "neighbours": {"Ca1": "6 Si (2 at 2.96 and 4 at 3.11 Å) and 10 Pd (4 at 3.20, 2 at 3.23 and 4 at 3.48 Å)", "Ca2": "10 Pd at 2.94 to 3.33 Å and 4 Si (2 at 2.99 and 2 at 3.05 Å) [1 more Si at 3.62 Å]", "Pd1": "2 Si at 2.54 Å (180° apart), 4 Ca at 2.94 Å and 6 Pd (4 at 3.00 and 2 at 3.15 Å)", "Pd2": "3 Si (2 at 2.40 and 1 at 2.50 Å), 5 Pd (2 at 2.85, 2 at 2.90 and 1 at 3.15 Å) and 4 Ca (1 at 3.02, 2 at 3.06 and 1 at 3.23 Å)", "Pd3": "4 Si (1 at 2.49, 1 at 2.50 and 2 at 2.58 Å), 3 Pd (1 at 2.78 and 2 at 3.00 Å) and 5 Ca (2 at 3.06, 1 at 3.33 and 2 at 3.48 Å)", "Pd4": "3 Si (1 at 2.46 and 2 at 2.51 Å), 5 Pd (1 at 2.78, 2 at 2.90 and 2 at 3.00 Å) and 4 Ca (1 at 3.04, 1 at 3.13 and 2 at 3.20 Å)", "Si1": "6 Pd at 2.49 to 2.58 Å and 3 Ca (1 at 2.96 and 2 at 2.99 Å)", "Si2": "5 Pd (2 at 2.40, 1 at 2.46 and 2 at 2.50 Å) and 4 Ca (2 at 3.05 and 2 at 3.11 Å) [1 more Ca at 3.62 Å]"}, "shortest_distances_of_other_pairs_Å": {"Si–Si": 3.99}, "lowest_mixture_of_other_formulas": [{"formula": "CaPd2Si", "space_group": "Pnma", "share_of_atoms": 0.571, "formation_energy_eV_per_atom": -0.846, "structure_is_from": "OQMD"}, {"formula": "CaPd3Si2", "space_group": "Imm2", "share_of_atoms": 0.429, "formation_energy_eV_per_atom": -0.814, "structure_is_by_analogy": true}], "energy_above_that_mixture_meV_per_atom": 42}, "notes_on_the_results": {"notes": ["The relaxed crystal is itself among the listed phases, one from Alexandria.", "No lower state came from starting with parallel spins."]}, "run_times": {"relaxation_and_ground_state": ["The learned potential PET-MAD, first guess at the structure, which DFT may not use (14 atoms): 12 s on 4 vCPUs (AMD EPYC).", "r²SCAN single point, 2 runs (14 atoms): 12 s (135 k-points, light settings) and 19 s (40 k-points, spin-polarised) on 4 vCPUs (AMD EPYC).", "r²SCAN single point, 3 runs (14 atoms): from 11 s (135 k-points, spin-polarised, light settings) to 15 s (384 k-points) on 16 vCPUs (AMD EPYC), summing to 37 s.", "r²SCAN relaxation (14 atoms, 160 k-points, 5 steps): 18 s on 16 vCPUs (AMD EPYC).", "r²SCAN single point with band energies (14 atoms, 225 k-points, bands at 309 k-points): 22 s on 16 vCPUs (AMD EPYC).", "Together these used 23 vCPU-minutes."]}}